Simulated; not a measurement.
{"what": "the Hf 4f and O 1s XPS lines at a defect", "defect": "a vacancy of O", "place": "4.2 Å from the electrode's outer plane at interface 2, in the monoclinic HfO₂", "stack": "monoclinic HfO₂(010) between TiN(001) electrodes", "series": ["XPS lines: A vacancy of O (3-fold in the interior), in a stack of monoclinic HfO₂(010) between TiN(001) electrodes, by its depth"], "model": "The clean cell has 288 atoms and an area of 107 Å², with sides of 10.6 and 10.7 Å. It repeats the electrode and the oxide with no vacuum, so it's a shorted capacitor with two interfaces, whose outer planes of metal are 21.5 Å apart. The electrode is 5 atomic planes of rock-salt TiN(001). It's strained by +2.5% and −3.0% in the plane, to fit the oxide, which has r²SCAN's lattice. The oxide has its exact formula, with no further oxygen for the electrode. From interface 1 to 2, its planes of 8 cations have 12, 12, 16, 16, 16, 16, 13 and 11 O atoms before, between and after them. The electrode has drawn O outwards, so that the oxide's outer layers are rebuilt and have O vacancies of their own. The learned potential PET-MAD annealed its faces from 2200 K, with springs that kept the electrode whole and the layers from mixing. r²SCAN took the lowest of 3 such stacks, tried 14 local disturbances on it (none of the last round lowered it by over 0.06 eV), and relaxed its atoms and period. It is one model, and a real interface has many structures. ", "method": "XPS binding energies by ΔSCF in VASP 6.6.1, with plane waves to 420 eV and PAW potentials, in the meta-GGA r²SCAN, the meta-GGA LAK and the GGA PBEsol, each self-consistent. A binding energy is the total energy with one core electron taken from one atom, less the ground state's, with the atoms held. The valence electrons relax about the hole. The hole is spherical and has no spin, and the other core electrons are frozen, so there are no multiplets, spin–orbit splittings, satellites or widths. The structures were relaxed beforehand in our DFT code's r²SCAN. The runs have the one k-point (¼, ¼, 0), 0.2 eV of Gaussian smearing and no spin. The electron goes to the Fermi level, so the cell stays neutral. The hole's periodic images are removed by this study's own model of a Gaussian charge between grounded plates, with the oxide's calculated optical permittivity. The metal's electrons screen the hole, partly on its own atom, whose gain is counted in the bands within about 1 eV of the Fermi level. Holes are made only in the metal and within about 5.5 Å of it, since in so small a cell a further one and its images can pull the oxide's conduction band down to the Fermi level. The defect has the lowest form that a search found near its site, from starts that were built by rule or proposed by learned potentials. It's named as it was built, and its bonds show what it became. Only a few of the added and near atoms have a hole. Most near ones were picked for a bond to an added atom or for the largest change of their potential in our DFT code, so they aren't typical. The Fermi level sets its charge. Its own images are removed by that model too, with the static permittivity and a charge that is fitted to the far atoms' levels. The PAW files are Hf_sv_GW, N, O and Ti_sv. Where mixing didn't settle, a run went on by direct minimisation, and any error from FEXCP is that first try's.", "known_errors": "Against measurements, this study's HSE06 values (r²SCAN's at metals) were off on average by 0.32 eV (28.4%) in 55 shifts of atoms at interfaces or defects (with the right sign in 50 of the 51 of 0.3 eV or more), 0.33 eV (12.1%) in 16 shifts between layers (with the right sign in 16 of the 16 of 0.3 eV or more) and 0.42 eV (42% of a typical shift of 1 eV) in 38 lines counted from another element's or from a metal's Fermi level. Our marks are 25% with nine right signs in ten for each of the first two groups, and 0.5 eV for the third. By those, the first misses. Without GeO₂'s values, whose miss led us to change Ge's PAW file, the first group was 0.29 eV (26.6%) off, and the first misses. 49 more measured values have no calculated one. A measured peak's assignment to a bonding is itself often inferred, and some were measured on another shell, as Ga's and Ge's 3d. Of the shifts in the first two groups, O's 12 were 0.50 eV (32.1%) off. As a test of the frozen core, HSE06's shifts between gas molecules were set against all-electron ΔSCF in PySCF: Hf 4f was, on average over 3 shifts, 0.29 eV (21%) too large; O 1s was, on average over 15 shifts, 0.02 eV (1%) off. The oxide's binding energies include this model's interface dipole, and are probably too high: against 18 measurements, such stacks' barriers for electrons in our DFT code's HSE06 were 0.8 eV off on average (25%) with oxidised interfaces and 1.3 eV (42%) with stoichiometric ones, mostly too low. In r²SCAN, in two stacks on Ru, a 4 × 4 mesh of k-points lowered the metal's line by 0.12 to 0.13 eV, which can be most of a metal atom's shift, and six of the oxide's by up to 0.06 eV (6% of a shift of 1 eV). In four stacks, twice the area moved eight of the oxide's lines by −0.07 to +0.12 eV. It raised most those whose hole draws part of an electron into the oxide, as happens where the barrier is low. ", "notes": ["With the defect, Hf275 lies 1.8 Å from its own site in the clean stack.", "The electrode has drawn O outwards, so that the oxide's outer layers are rebuilt and have O vacancies of their own. ", "No value is given where the hole and its periodic images pull an empty level of the oxide down to the Fermi level, and so draw electrons from the metal, which sudden photoemission need not do. That is so in r²SCAN, LAK and PBEsol for Hf254 in the clean stack, Hf156 in the clean stack, Hf253 in the clean stack and O262 with the defect.", "A hole within 3.5 Å of the metal can take much of an electron from it. Its value is then that of this well-screened state, which lies up to about 1 eV under the poorly screened one, may hold only part of the line's intensity, and doesn't count in a mean line. That is so in r²SCAN, LAK and PBEsol for Hf275 in the clean stack and Hf275 with the defect."], "conventions": "A shift is positive where the binding energy is higher, and counts from a layer's mean line in the clean stack: Hf 4f and O 1s from that of the monoclinic HfO₂(010). A mean line is that of the layer's regular inner atoms, with their mean initial state and the mean screening of up to three of them. In the oxide they are those 3 to 5.5 Å from the metal, which screens them more than it would a thick film, and so unevenly that this zero is uncertain by a few tenths of an eV. A shift's initial-state part is that of the core's Kohn–Sham level in the ground state, and its final-state part is the rest, which comes from how the hole is screened. Each binding energy is calculated as a difference from the same line in a gas, and put on an absolute scale by the measured O 1s at 539.9 eV in H₂O (as given in Huang, J. Chem. Theory Comput., 20, 7990, 2024). A shift uses no measured value. Bader charges are our DFT code's, in r²SCAN, without the hole. Atoms keep their numbers in the clean stack. A depth counts from the plane that divides two layers, which an interface's own atoms can lie on either side of. Added atoms follow the last. A change is an atom's binding energy with the defect, less its own in the clean stack. Places in Å count from the defect's centre, with z across the layers.", "mean_lines_of_the_clean_stack": [{"line": "Hf 4f", "layer": "monoclinic HfO₂(010)", "inner_atoms": 9, "of_which_a_hole_counts_in_the_mean": 0, "shift_eV": "the zero", "standard_deviation_of_their_initial_state_shifts_in_PBEsol_eV": 0.33}, {"line": "O 1s", "layer": "monoclinic HfO₂(010)", "inner_atoms": 25, "of_which_a_hole_counts_in_the_mean": 3, "shift_eV": "the zero", "O 1s binding energy from the Fermi level, eV": {"r²SCAN": 531.34, "LAK": 531.37, "PBEsol": 531.31}, "standard_deviation_of_their_initial_state_shifts_in_PBEsol_eV": 0.31, "part of the line that is screening by the other layers, in the continuum model, eV": -0.27}], "the_same_atoms_in_the_clean_stack": [{"atom": "Hf275", "place": "3.3 Å into the monoclinic HfO₂(010) from the electrode's outer plane at interface 2", "bonds_angstrom": {"O283": 1.993, "O259": 2.008, "O287": 2.01, "O262": 2.01, "O271": 2.217, "O265": 2.281}, "bader_charge": 2.65, "Hf 4f binding energy from the Fermi level, less that of gaseous HfF₄ from the vacuum, eV": {"r²SCAN": -8.58, "LAK": -8.41, "PBEsol": -8.63}, "its_gain_of_electrons_with_the_hole_in_r²SCAN": 0.45}, {"atom": "O284", "place": "2.2 Å into the monoclinic HfO₂(010) from the electrode's outer plane at interface 2", "bonds_angstrom": {"Hf280": 2.0, "Hf276": 2.032, "Ti18": 2.206}, "bond_angles_degrees": [96, 100, 105], "bader_charge": -1.32, "O 1s shift, eV": {"r²SCAN": -0.46, "LAK": -0.44, "PBEsol": -0.43}, "parts_of_PBEsol's_shift_eV": {"initial_state": -0.1, "final_state": -0.33}, "O 1s binding energy from the Fermi level, eV": {"r²SCAN": 530.88, "LAK": 530.93, "PBEsol": 530.88}, "its_gain_of_electrons_with_the_hole_in_r²SCAN": -0.01}, {"atom": "O262", "place": "4.4 Å into the monoclinic HfO₂(010) from the electrode's outer plane at interface 2", "bonds_angstrom": {"Hf275": 2.01, "Hf249": 2.093, "Hf256": 2.121}, "bond_angles_degrees": [105, 108, 112], "bader_charge": -1.32, "O 1s shift, eV": {"r²SCAN": 0.27, "LAK": 0.26, "PBEsol": 0.26}, "parts_of_PBEsol's_shift_eV": {"initial_state": 0.15, "final_state": 0.11}, "O 1s binding energy from the Fermi level, eV": {"r²SCAN": 531.6, "LAK": 531.63, "PBEsol": 531.57}, "its_gain_of_electrons_with_the_hole_in_r²SCAN": 0.01}, {"atom": "O283", "place": "1.9 Å into the monoclinic HfO₂(010) from the electrode's outer plane at interface 2", "bonds_angstrom": {"Ti24": 1.965, "Hf275": 1.993, "Hf279": 2.055}, "bond_angles_degrees": [106, 119, 133], "bader_charge": -1.31, "O 1s shift, eV": {"r²SCAN": -0.52, "LAK": -0.52, "PBEsol": -0.48}, "parts_of_PBEsol's_shift_eV": {"initial_state": -0.35, "final_state": -0.13}, "O 1s binding energy from the Fermi level, eV": {"r²SCAN": 530.82, "LAK": 530.85, "PBEsol": 530.84}, "its_gain_of_electrons_with_the_hole_in_r²SCAN": -0.01}], "with_the_defect": [{"place": "4.2 Å into the monoclinic HfO₂(010) from the electrode's outer plane at interface 2", "new_bonds_angstrom": {"N13–Hf275": 2.18, "Hf275–O284": 2.18, "Hf275–O285": 2.41}, "broken_bonds_angstrom": {"O262–Hf275": 3.72, "O265–Hf275": 3.43}, "atoms_with_a_hole": [{"atom": "Hf275", "which": "3.2 Å from the defect's centre", "place": "2.3 Å into the monoclinic HfO₂(010) from the electrode's outer plane at interface 2", "bonds_angstrom": {"O287": 1.946, "O283": 2.014, "O259": 2.079, "O284": 2.181, "N13": 2.185, "O285": 2.408}, "bader_charge": 2.61, "Hf 4f binding energy from the Fermi level, less that of gaseous HfF₄ from the vacuum, eV": {"r²SCAN": -8.73, "LAK": -8.57, "PBEsol": -8.75}, "its_gain_of_electrons_with_the_hole_in_r²SCAN": 0.49, "change_eV": {"r²SCAN": -0.15, "LAK": -0.16, "PBEsol": -0.13}, "parts_of_PBEsol's_change_eV": {"initial_state": 0.21, "final_state": -0.34}}, {"atom": "O284", "which": "5.1 Å from the defect's centre", "place": "2.2 Å into the monoclinic HfO₂(010) from the electrode's outer plane at interface 2", "bonds_angstrom": {"Hf276": 2.12, "Hf280": 2.131, "Hf275": 2.181, "Ti18": 2.249}, "bader_charge": -1.4, "O 1s shift, eV": {"r²SCAN": 0.39, "LAK": 0.4, "PBEsol": 0.39}, "parts_of_PBEsol's_shift_eV": {"initial_state": 0.65, "final_state": -0.26}, "O 1s binding energy from the Fermi level, eV": {"r²SCAN": 531.73, "LAK": 531.77, "PBEsol": 531.7}, "its_gain_of_electrons_with_the_hole_in_r²SCAN": -0.01, "change_eV": {"r²SCAN": 0.85, "LAK": 0.84, "PBEsol": 0.82}, "parts_of_PBEsol's_change_eV": {"initial_state": 0.75, "final_state": 0.07}}, {"atom": "O262", "which": "2.5 Å from the defect's centre", "place": "4.5 Å into the monoclinic HfO₂(010) from the electrode's outer plane at interface 2", "bonds_angstrom": {"Hf256": 1.938, "Hf249": 2.001}, "bond_angles_degrees": [114], "bader_charge": -1.26}, {"atom": "O283", "which": "2.0 Å from the defect's centre", "place": "2.3 Å into the monoclinic HfO₂(010) from the electrode's outer plane at interface 2", "bonds_angstrom": {"Hf279": 1.986, "Hf275": 2.014, "Ti24": 2.362}, "bond_angles_degrees": [93, 101, 110], "bader_charge": -1.32, "O 1s shift, eV": {"r²SCAN": -0.29, "LAK": -0.29, "PBEsol": -0.28}, "parts_of_PBEsol's_shift_eV": {"initial_state": 0.07, "final_state": -0.35}, "O 1s binding energy from the Fermi level, eV": {"r²SCAN": 531.05, "LAK": 531.08, "PBEsol": 531.03}, "its_gain_of_electrons_with_the_hole_in_r²SCAN": 0.0, "change_eV": {"r²SCAN": 0.23, "LAK": 0.23, "PBEsol": 0.19}, "parts_of_PBEsol's_change_eV": {"initial_state": 0.42, "final_state": -0.23}}], "near_atoms_angstrom": {"O283": [-0.58, -0.18, 1.87], "Hf256": [1.02, -1.53, -1.17], "O248": [1.14, 0.42, -1.89], "Hf279": [0.01, 1.71, 1.72], "O262": [-0.47, -2.42, -0.3], "O263": [-1.11, 2.46, -0.12], "O268": [1.44, 2.42, -0.06], "O259": [-2.84, -0.08, -0.16], "Hf275": [-2.59, -0.28, 1.89], "O286": [1.99, 1.44, 2.12], "Hf251": [-2.54, 1.51, -1.46], "O235": [-1.52, 0.4, -2.91], "O266": [2.31, -2.64, -0.07], "O244": [-0.17, -2.19, -2.75], "Hf252": [2.9, 1.64, -1.49], "O285": [-2.21, 2.08, 2.11], "O260": [3.72, 0.55, -0.09], "O284": [-4.62, 0.51, 2.03]}, "PBEsol's initial-state changes of the near atoms' lines, with no hole, eV": {"O283 1s": 0.42, "Hf256 4f": -0.08, "O248 1s": 0.37, "Hf279 4f": -0.12, "O262 1s": -0.86, "O263 1s": 0.04, "O268 1s": 0.12, "O259 1s": -0.13, "Hf275 4f": 0.21, "O286 1s": 0.19, "Hf251 4f": 0.06, "O235 1s": 0.05, "O266 1s": 0.11, "O244 1s": -0.04, "Hf252 4f": 0.18, "O285 1s": 0.57, "O260 1s": 0.08}}], "agreement_of_the_functionals_on_the_changes": {"margin": 0.1, "all methods": {"on_each_atom's_sign": {"agree": 3, "disagree": 0}, "on_each_pair's_order": {"agree": 3, "disagree": 0}}, "LAK against r²SCAN": {"on_each_atom's_sign": {"agree": 3, "disagree": 0}, "on_each_pair's_order": {"agree": 3, "disagree": 0}, "mean_difference": -0.00667, "mean_absolute_difference_as_percent_of_the_mean_size": 1.6, "mean_absolute_difference_in_changes_between_atoms_as_percent_of_their_mean_size": 1.0}, "PBEsol against r²SCAN": {"on_each_atom's_sign": {"agree": 3, "disagree": 0}, "on_each_pair's_order": {"agree": 3, "disagree": 0}, "mean_difference": -0.0167, "mean_absolute_difference_as_percent_of_the_mean_size": 7.3, "mean_absolute_difference_in_changes_between_atoms_as_percent_of_their_mean_size": 6.0}}, "median minutes for one hole on 32 CPUs, with each functional starting from the last one's orbitals": {"PBEsol": 15.3, "r²SCAN": 12.4, "LAK": 17.4}, "run_times": ["single points of the ground state in VASP, in PBEsol, then r²SCAN, then LAK, 2 runs (287 to 288 atoms): 1,839 to 6,211 s each on 32 vCPUs (AMD EPYC, Intel Xeon).", "single points with a core hole in VASP, in PBEsol, then r²SCAN, then LAK, 14 runs (287 to 288 atoms): 1,443 to 11,278 s each on 32 vCPUs (AMD EPYC, Intel Xeon)."]}